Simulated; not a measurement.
{"step": "Ir(CH2CHCH2)(CO)3* → Ir(CO)3* + CH2CHCH2*", "face": "Ir(100)", "about": "Part of a network of reactions for the thermal atomic layer deposition of Ir on itself. The slab was cut from the crystal at rev-vdW-DF2's lattice (a = 3.859 Å), and is 7.7 Å thick, with its lowest 60% of atoms held. In rev-vdW-DF2 its surface energy is 22% above that of the lowest face that was tried, (111). In rev-vdW-DF2's tests of this slab with Cl, CO and an adatom, a finer k-mesh than the energies' moved an energy of adsorption by up to 0.009 eV (0.5%), a wider cell (where the site was the same) by 0.02 eV (0.9%), and more held layers by 0.06 eV (3.3%), where the percentages are of those energies' mean size. This face is as it was cut. A real clean Ir(100) takes on a denser, nearly hexagonal top layer, which many adsorbates undo, and which wasn't calculated.", "method": "Plane-wave PAW DFT in our DFT code. rev-vdW-DF2 made the structures and vibrations, from starts that learned potentials proposed, and r²SCAN+rVV10, optB88-vdW and RPBE are single points on those structures. optB88-vdW is close kin to rev-vdW-DF2, so their agreement shows little, and RPBE has no dispersion, so it binds large fragments too weakly. A star marks what is adsorbed. Each fragment is alone in its cell on a clean face, where a film that grows is crowded and rough. Energies are electronic, with no zero-point energy unless they say so. The slab is Ir125, with its lowest 75 atoms held, in a cell of 1.86 nm² by 25 Å, with a dipole correction. Its k-mesh is 2×2 shifted for structures and 3×3 shifted for energies, which are extrapolated from a Gaussian smearing of 0.2 eV. Each energy had a search for lower electronic states. rev-vdW-DF2's also tested for a magnet, and the other methods have spin only where it found one. Wavenumbers are with the slab held still, so by the reduced mass the stretch of a bond to one of its atoms is too low, by up to about half where that atom is much the lighter. Reactants and products are each at their lowest found, and apart, from runs that aren't among those timed here. For a metal complex that any cycle doses, a whole silane, H2, O2, O3 and N2O, that is only among the forms in which it lands from the gas. Free molecules and solids were relaxed in rev-vdW-DF2 too, in cells and meshes of their own, and each method has one cutoff for them and the slab. Atoms count as bonded within 1.22 times the sum of their covalent radii plus 0.1 Å, and hollows of different stacking aren't told apart.", "search": "The learned potential PET-MAD began 32 scans, and refined the lowest, which it also tried at 24 other places. Another learned potential climbed from 32 copies of the lowest tops. DFT tried 2 of the lowest paths, and a lower one may exist. Moves between sites and conformers are taken to be faster than the step. One calculator jumped between all these structures, which is the likely cause of any warning on its trajectory's energy.", "known_errors": ["Against 15 barriers of small molecules on Ru, Rh, Ir and NiAl, derived from measurements (three are those of functionals that match molecular beams, one of them RPBE), the mean absolute error was 0.41 eV (46% of the mean size) in rev-vdW-DF2, 0.50 (55%) in r²SCAN+rVV10, 0.35 (39%) in optB88-vdW and 0.16 (18%) in RPBE. On average rev-vdW-DF2 put the 7 from the gas 0.56 eV (77%) too low, the 5 splittings on the surface 0.29 eV (31%) too low and the 3 recombinations 0.28 eV (22%) too high. In rev-vdW-DF2, 29 differences between them of over 0.2 eV (0.87 on average) were 58% off, and 86% had the right sign. So rev-vdW-DF2 missed our pass mark (0.2 eV and 25%, with differences under 50% off and 85% right in sign). RPBE met it. Trends between faces are barely tested. No measured case had a halogen, a precursor or a large ligand, or was on Mo or a silicide.", "In all 26 whole reactions that were checked against tabulated enthalpies (of metal halides, carbonyls and RuO₄), all four methods put the way from the gaseous precursor to the film too far uphill, by a mean 1.6 to 1.9 eV a molecule (47% to 57% of the mean size). Their spread doesn't show this error, and how it's shared among the steps is unknown.", "A random 162 steps were searched again on PET-MAD alone, about three times as hard and from another seed. In rev-vdW-DF2 its top was over 0.1 eV lower (about 14% of a typical barrier) in 24, and that much higher in 11. Only 10 of the lower ones were converged saddles that lead to the products, and those were at most 0.5 eV lower.", "As a test of the program alone, VASP made r²SCAN+rVV10 single points on the same structures for 1099 steps of smaller fragments without spin. Its barriers differed from our DFT code's by a mean 0.004 eV (0.6% of their mean size), and by at most 0.03."], "outcome": "The top is a saddle that was converged on DFT's forces, with a negative curvature along its mode. DFT relaxations from its two sides gave the structures before and after it. Those could stop at 0.05 eV/Å, so either may be a shelf and no true minimum.", "top_above_the_reactants_eV": {"rev-vdW-DF2": 0.39, "r²SCAN+rVV10": 0.38, "optB88-vdW": 0.39, "RPBE": 0.42, "range": "0.04 eV, 10% of their mean size (0.01 eV without RPBE)"}, "top_above_the_free_molecule_eV": {"rev-vdW-DF2": -4.72, "r²SCAN+rVV10": -5.4, "optB88-vdW": -4.61, "RPBE": -2.57, "range": "2.83 eV, 65% of their mean size (0.79 eV without RPBE)", "signs": "agree"}, "reaction_energy_eV": {"rev-vdW-DF2": -0.5, "r²SCAN+rVV10": -0.53, "optB88-vdW": -0.49, "RPBE": -0.61, "range": "0.12 eV, 23% of their mean size (0.04 eV without RPBE)", "signs": "agree"}, "rates": {"about": "By transition-state theory, at kT/h over the highest in free energy of the top and the two sides, with no tunnelling, diffusion or count of equivalent paths. Where two fragments meet, a constant is per site, and is to be multiplied by both coverages. The adsorbate's atoms vibrate harmonically on a rigid slab, with imaginary modes and those under 50 cm⁻¹ raised to that, which understates the entropy of what is loosely bound.", "°C": [200, 300, 400], "forward": {"rev-vdW-DF2_zero_point_change_to_the_top_eV": -0.03, "rev-vdW-DF2_prefactor_over_the_top_at_300_°C_per_s": "1.2e+13", "log10_rate_constant_per_s": {"rev-vdW-DF2": [9.2, 9.9, 10.4], "r²SCAN+rVV10": [9.3, 10.0, 10.5], "optB88-vdW": [9.2, 10.0, 10.5], "RPBE": [8.8, 9.6, 10.2], "range": [0.5, 0.4, 0.3], "range_without_RPBE": [0.1, 0.1, 0.1]}}, "backward": {"rev-vdW-DF2_zero_point_change_to_the_top_eV": 0.0, "rev-vdW-DF2_prefactor_over_the_top_at_300_°C_per_s": "5.0e+12", "log10_rate_constant_per_s": {"rev-vdW-DF2": [3.2, 4.9, 6.0], "r²SCAN+rVV10": [3.1, 4.8, 6.0], "optB88-vdW": [3.3, 5.0, 6.1], "RPBE": [1.7, 3.6, 5.0], "range": [1.6, 1.4, 1.1], "range_without_RPBE": [0.2, 0.2, 0.1]}}, "from_the_gas": {"about": "Of an ideal gas that is trapped at every collision, and then either leaves or takes this step, on 15 sites a nm².", "collisions_per_site_and_s_at_10_Pa": [4500.0, 4100.0, 3800.0], "log10_chance_per_collision": {"rev-vdW-DF2": [0.0, 0.0, 0.0], "r²SCAN+rVV10": [0.0, 0.0, 0.0], "optB88-vdW": [0.0, 0.0, 0.0], "RPBE": [0.0, 0.0, 0.0], "range": [0.0, 0.0, 0.0], "range_without_RPBE": [0.0, 0.0, 0.0]}}}, "in_rev-vdW-DF2": {"apart": {"Ir(CH2CHCH2)(CO)3*": "Ir to 4 Ir; C to 1 Ir (×4)", "Ir(CO)3*": "Ir to 4 Ir; C to 1 Ir (×2)", "CH2CHCH2*": "C to 1 Ir (×3)"}, "along_the_path": {"before": {"eV_against_the_top_on_the_structures_mesh": -0.39, "parting_Ir1–C7_Å": 2.17, "bonded": "Ir to 4 Ir; C to 1 Ir (×4)"}, "top": {"eV_against_the_top_on_the_structures_mesh": 0.0, "parting_Ir1–C7_Å": 2.37, "bonded": "Ir to 4 Ir; C to 1 Ir (×4)"}, "after": {"eV_against_the_top_on_the_structures_mesh": -0.5, "parting_Ir1–C7_Å": 2.94, "bonded": "Ir to 4 Ir; C to 1 Ir (×5)"}}, "at_the_top": {"bonds_to_the_slab_Å": {"Ir1–Ir(s)": [2.64, 2.73, 2.73, 2.76], "C2–Ir(s)": [2.12], "C5–Ir(s)": [2.39], "C10–Ir(s)": [2.0], "C12–Ir(s)": [1.98]}, "own_bonds_Å": {"C2–C5": 1.46, "Ir1–C7": 2.37, "C5–C7": 1.44, "Ir1–C10": 2.11, "C10–O11": 1.18, "Ir1–C12": 2.12, "C12–O13": 1.18, "Ir1–C14": 1.87, "C14–O15": 1.15}, "bader_charge_e": -0.27, "bader_charges_e": {"Ir1": 0.39, "C2": -0.11, "C5": -0.08, "C7": -0.13, "C10": 0.82, "O11": -1.08, "C12": 0.81, "O13": -1.08, "C14": 0.98, "O15": -1.08}, "work_function_eV": {"clean": 5.81, "with_it": 5.6}, "d_band_centre_of_the_bonded_atoms_when_clean_eV": -2.03, "largest_move_of_a_slab_atom_Å": 0.21, "wavenumbers_cm-1": "231i 50 54 69 73 90 96 116 135 141 206 213 234 308 324 367 390 405 423 429 456 471 494 514 529 690 720 826 916 958 998 1012 1183 1186 1346 1399 1414 1798 1816 2012 2952 2972 2974 3043 3102", "structure_Å": "Ir1 0.00 0.00 1.93; C2 -3.96 -1.50 2.16; H3 -4.78 -2.12 2.55; H4 -3.99 -0.48 2.57; C5 -2.65 -2.14 2.20; H6 -2.68 -3.24 2.12; C7 -1.48 -1.61 2.84; H8 -1.68 -0.82 3.58; H9 -0.77 -2.37 3.15; C10 1.39 -1.57 2.11; O11 1.87 -2.15 3.02; C12 -1.65 1.31 2.10; O13 -2.27 1.71 3.03; C14 0.93 0.98 3.24; O15 1.50 1.58 4.03; Ir(s) -1.49 -1.55 0.20; Ir(s) -1.55 1.33 0.13; Ir(s) 1.33 -1.55 0.12; Ir(s) 1.29 1.29 0.02; Ir(s) -4.23 -1.48 0.05"}}, "notes": ["Whatever has over nine atoms other than H is in a wider cell than the rest. Each energy is taken against its own cell's clean slab."], "doubts": ["Some of these results are doubtful; see the notes after them."], "notes_on_the_results": {"doubts": ["On PET-MAD the molecule broke as it landed in 25 of 112 tries, so it probably also has a faster way to split than this one."]}, "run_times": ["a search for a fragment's poses with the learned potential PET-MAD (140 atoms): 1,876 s on 16 vCPUs (AMD EPYC).", "a search for a step's saddles with the learned potential PET-MAD (140 atoms): 1,721 s on 16 vCPUs (Intel Xeon).", "rev-vdW-DF2 search for a saddle and its ends in our DFT code, with the learned potential PET-MAD choosing the steps, 2 runs (140 atoms): 897 to 6,699 s each on 16 vCPUs (Intel Xeon).", "rev-vdW-DF2 relaxation of a slab in our DFT code (125 atoms): 186 s on 16 vCPUs (Intel Xeon).", "a run of our DFT code that needed more memory, 2 runs (125 to 140 atoms): 289 to 450 s each on 16 vCPUs (AMD EPYC, Intel Xeon).", "rev-vdW-DF2 single point on a slab in our DFT code, with a search for lower electronic states, 2 runs (125 to 140 atoms): 492 to 863 s each on 32 vCPUs (AMD EPYC, Intel Xeon).", "r²SCAN+rVV10 single point on a slab in our DFT code, with a search for lower electronic states, 2 runs (125 to 140 atoms): 405 to 438 s each on 16 vCPUs (AMD EPYC).", "optB88-vdW single point on a slab in our DFT code, with a search for lower electronic states, 2 runs (125 to 140 atoms): 155 to 404 s each on 16 vCPUs (AMD EPYC, Intel Xeon).", "RPBE single point on a slab in our DFT code, with a search for lower electronic states, 2 runs (125 to 140 atoms): 175 to 231 s each on 16 vCPUs (AMD EPYC, Intel Xeon).", "rev-vdW-DF2 single point on a slab in our DFT code, with a search for lower electronic states (125 atoms): 291 s on 16 vCPUs (Intel Xeon).", "searches for saddles and their ends with a learned potential, and not DFT (140 atoms): 44 s on one shared H100.", "rev-vdW-DF2 force constants of an adsorbate by finite differences in our DFT code, 3 runs (140 atoms): 1,374 to 3,546 s each on 16 vCPUs (AMD EPYC, Intel Xeon)."]}